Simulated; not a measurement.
{"formula": "Sr2GeBr6", "space_group": "P2_1/c", "property": "band gap", "method": {"name": "HSE06, without phonons or spin–orbit coupling, but for the values that name the coupling", "program": "dft"}, "notes": ["Coordinates of k are in the reciprocal axes of the conventional cell."], "values": {"band_gap_eV": 4.03, "gap_type": "indirect", "valence_top_at": "Γ", "conduction_bottom_at": "zone-boundary point k = (0.5, 0, 0)", "least_direct_gap_eV": 4.19, "least_direct_gap_at": "zone-boundary point k = (0.5, 0, 0)", "band_gap_with_spin_orbit_eV": 4.0}, "structure": {"cell": {"a": 6.884, "b": 7.938, "c": 12.044, "beta": 123.9}, "sites": [["Sr", "4e", 0.2905, 0.1121, 0.7487], ["Ge", "2a", 0, 0, 0], ["Br", "4e", 0.1318, 0.0338, 0.2614], ["Br", "4e", 0.2227, 0.6864, 0.0591], ["Br", "4e", 0.3992, 0.1761, 0.0629]], "relaxed_in": "r²SCAN+rVV10", "starting_structure": "a calculated one from the Alexandria database"}, "ground_state": {"method": "r²SCAN+rVV10", "program": "dft", "energy_above_hull_meV_per_atom": 11, "band_gap_eV": 3.46, "magnetic_order": "none"}, "notes_on_the_results": {"notes": ["The gap with spin–orbit coupling is HSE06's, less the 0.03 eV that the coupling takes from the gap in r²SCAN on this structure."], "on_the_method": {"known_error": "In our tests on ten ionic halides to which it gave 4 to 6 eV, HSE06 was 1.1 to 2.6 eV narrower than the measured band gap."}}, "run_times": {"this_property": ["HSE06 single point with band energies (18 atoms, 12 k-points, bands at 7 k-points): 25 s on 16 vCPUs (Intel Xeon).", "r²SCAN single point (18 atoms, 24 k-points): 15 s on 4 vCPUs (Intel Xeon).", "r²SCAN single point (18 atoms, 72 k-points): 14 s on 16 vCPUs (Intel Xeon).", "r²SCAN single point with band energies, 2 runs (18 atoms, 24 k-points): 15 s (bands at 30 k-points) and 17 s (bands at 54 k-points) on 16 vCPUs (Intel Xeon).", "r²SCAN+SOC single point with band energies (18 atoms, 24 k-points, with a search for the band edges over many further k-points): 44 s on 16 vCPUs (Intel Xeon).", "Together these used 32 vCPU-minutes.", "Of these, the runs added for a study of the band edges with spin–orbit coupling (methods run: r²SCAN, r²SCAN+SOC) used 25 vCPU-minutes.", "A calculation may also rest on runs that weren't added for it."]}}